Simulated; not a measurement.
{"formula": "Na2Lu3(TeO3)4I3", "space_group": "P2/c", "property": "refractive index and optical absorption", "method": {"name": "r²SCAN by independent particles, moved to HSE06's gap, without excitons, local fields, phonons or spin–orbit coupling", "program": "dft", "known_error": "In our tests on 54 crystals with direct gaps over 1.2 eV, it missed the refractive index measured below the gap by 3% on average, while Abbe numbers were about a quarter too high, and absorption near the edge was often only half the measured."}, "notes": ["If p, d or f levels of Te and I form a band edge, spin–orbit coupling mixes them, which can brighten a weak or forbidden transition, though not one that parity forbids, and can shrink the spread between polarisations.", "r²SCAN puts lutetium's filled 4f level too high, so it may form the valence top here or mix into it, where a real crystal's doesn't.", "The onsets share the error of HSE06's gap. In our tests on 150 semiconductors to which it gave 1 to 4 eV, HSE06 missed the measured gap by 0.3 eV on average, and was up to about 1 eV too narrow in ionic ones.", "Coordinates of k are in the reciprocal axes of the conventional cell.", "The remaining notes are on the crystal's structure and ground state.", "The gap in r²SCAN is typically 20 to 30% too narrow, by our tests.", "With spin–orbit coupling a gap in r²SCAN is usually too narrow, so it needn't be nearer the real one than the gap without."], "caution": "Some of these results are doubtful; see the notes after them.", "values": {"refractive_index_at_long_wavelengths": 2.18, "electronic_permittivity": 4.75, "refractive_index_at_589_nm": 2.28, "refractive_index_at_589_nm_by_polarisation": {"at 20° from a": 2.26, "at 20° from c": 2.29, "along b": 2.29}, "birefringence_at_long_wavelengths": 0.021, "birefringence_at_589_nm": 0.032, "abbe_number": 15, "onset_of_direct_absorption_at_1_per_μm_eV": 3.24, "onset_above_band_gap_eV": 0.18, "onset_of_direct_absorption_at_10_per_μm_eV": 3.69, "direct_absorption_at_589_nm_per_μm": 0, "efficiency_of_an_ideal_solar_cell_0.5_μm_thick_by_direct_absorption_percent": 2.4}, "structure": {"cell": {"a": 9.256, "b": 5.529, "c": 16.646, "beta": 89.95}, "sites": [["Na", "4g", 0.2965, 0.2349, 0.0877], ["Lu", "2e", 0, 0.2531, 0.25], ["Lu", "4g", 0.0009, 0.2471, 0.9154], ["Te", "4g", 0.2443, 0.2107, 0.434], ["Te", "4g", 0.2479, 0.2936, 0.7324], ["I", "2f", 0.5, 0.2422, 0.25], ["I", "4g", 0.4963, 0.2555, 0.9173], ["O", "4g", 0.1195, 0.0819, 0.3549], ["O", "4g", 0.1266, 0.4239, 0.8137], ["O", "4g", 0.1266, 0.4551, 0.4785], ["O", "4g", 0.1334, 0.043, 0.6877], ["O", "4g", 0.1526, 0.0083, 0.0068], ["O", "4g", 0.157, 0.4916, 0.1587]], "relaxed_in": "r²SCAN", "starting_structure": "a calculated one from the Materials Project"}, "ground_state": {"method": "r²SCAN", "program": "dft", "energy_above_hull_meV_per_atom": 0, "magnetic_order": "none"}, "notes_on_the_results": {"notes": ["Every transition is moved up by 0.56 eV, which makes the least direct gap 3.24 eV, as in HSE06. The band gap in HSE06 is 3.06 eV, and without phonons nothing is absorbed between the two.", "The transition across r²SCAN's least direct gap, at a point near k = (0.06, 0.42, −0.23), is weak: its Kane energy 2|p|²/m is 0.44 eV, as a mean over polarisations. The first transition at that point whose mean Kane energy is 1 eV or more lies 1.31 eV higher.", "Some polarisation reaches 1 per μm at 3.24 eV, and at 3.58 eV all of them do, a spread of 0.35 eV. The first polarisation lies along c and the last nearly perpendicular to the bc plane, 88° apart.", "Up to 10 eV, the mean ε₂, smoothed by 0.1 eV, has peaks of 5.7 at 4.8 eV and 4.9 at 8.9 eV.", "Sunlight (AM1.5G) offers 1.6 mA/cm² above the band gap of 3.06 eV, of which a film 500 nm thick on a mirror, with no reflection at its front, absorbs 1.0 by direct transitions. With only the radiative loss of a perfect absorber with that gap, a film's efficiency would be 2.4%.", "Spin–orbit coupling, which is left out, narrows the least direct gap by 0.14 eV, and may move the onsets by as much.", "The remaining notes are on the crystal's structure and ground state.", "The ground state's band edges weren't searched for again with spin–orbit coupling, so its gap with that may be too wide."]}, "run_times": {"this_property": ["HSE06 single point with band energies (48 atoms, 12 k-points, bands at 7 k-points): 71 s on 32 vCPUs (AMD EPYC).", "r²SCAN single point with independent-particle optics (48 atoms, 24 k-points, 12-point k-mesh for the optics, 478 bands, k·p interpolation between the k-points): 1.7 min on 16 vCPUs (AMD EPYC).", "r²SCAN single point with independent-particle optics (48 atoms, 24 k-points, 1 k-point for the optics, 112 empty bands): 53 s on 16 vCPUs (AMD EPYC).", "Together these used 79 vCPU-minutes."]}}